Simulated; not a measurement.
{"property": "formation energy and charge levels of a defect in a 2D semiconductor or insulator", "host": "monolayer HfS₂ (1T)", "formula": "HfS2", "defect": "Ca on a site of Hf", "symbol": "Ca_Hf", "series": ["Atoms on a site of Hf, in monolayer HfS₂, with what is put in changing", "Monolayers with Ca on the site of a cation, with the host changing"], "method": "Plane-wave PAW DFT in our DFT code, on a free-standing monolayer that repeats only in its plane, with no symmetry and no vibrations. r²SCAN+rVV10 made 87 rough relaxations in a cell of 36 sites at one k-point, from different sites, remade bonds, random moves and net spins, and from the lowest neutral shapes among 120 relaxations in a learned potential. The search had no starts from the learned potential PET-MAD. In 3,051 other cases its starts gave a neutral form over 0.1 eV (4% of a typical gap) below the other first starts' in 1.0%, and such a form of another defect in 2.4%. That test covered only neutral states. r²SCAN+rVV10 relaxed the lowest few at each charge in the main cell of 108 sites at Γ, and HSE06, which has no dispersion here, relaxed the lowest few of those, and each charge's shape at the next. r²SCAN+rVV10 also tried HSE06's lowest. rev-vdW-DF2 relaxed only r²SCAN+rVV10's lowest, or failing that HSE06's. Each of these three functionals has its own lattice, which is held. Forces were brought under 0.025 eV/Å. The charges from −2 to +2 were tried. The screened hybrid is a single point on HSE06's structure. It is r²SCAN with a share of exact exchange that follows the sheet's calculated screening, from 10% at short range to 100% at long range. Spin–orbit coupling is only in the values that name it, which are single points with any moment along the normal. Each listed charge's lowest state in the main cell was tested by our DFT code's search for lower electronic states. A charged cell is corrected to a lone defect by our own form of the dielectric-slab correction (after Komsa and others, Phys. Rev. X 4, 031044), with r²SCAN+rVV10's static polarisabilities and the far atoms' potentials.", "lab_check_and_known_error": "This kind missed its lab check for levels, sites and ionisation energies, and passed it for the type of doping. The levels were measured by tunnelling in Mo and W dichalcogenides on substrates, while these sheets are free, and are themselves uncertain by 0.1 to 0.35 eV. With spin–orbit shifts added, HSE06's one-electron levels missed 21 measured depths by 0.30 eV on average (14% of the gap, against a mark of 10%), mostly by being shallower, and ordered 87% of clearly different pairs rightly. Its charge transition levels missed 12 by 0.29 eV (15%), the screened hybrid's by 0.27 (14%), and both ordered only 55% rightly. HSE06 had the measured type of doping in 24 of 26 cases, and the site, shape or spin in 10 of 14, some of them measured on thicker crystals, and two hosts' ionisation energies missed by 3% on average. Before doubtful measurements were set aside those were 25 of 29, 10 of 15 and, for three hosts, 6%. No formation energy was checked against a measurement. In r²SCAN+rVV10, and mostly in Mo and W dichalcogenides, a cell about twice as large moved formation energies and levels by 0.02 eV on average (under 1% of the mean energy or gap), though a shallow carrier's can move by 0.2. In that functional VASP repeated 49 formation energies to 0.02 eV on average (0.7% of their mean size), and 99 levels to under 0.01 eV (0.3% of the gap). In 59 cases from across this kind, a search with three times the starts found an HSE06 state that was over 0.1 eV lower (4% of a typical gap) at 10 of 195 charges, by up to 0.85 eV, though at none in a Mo or W dichalcogenide.", "definitions": "A defect counts as named while its guests stay near their sites and no other atom leaves its own by most of a bond. Other defects of the same atoms, such as swaps, weren't searched in full. Charge transition levels are thermodynamic, between the lowest shapes and spins found at each charge, and include the weakly screened energy of charging a sheet in vacuum. Of the band gaps, only the screened hybrid's and G₀W₀'s have that energy too, so a level just beyond another method's edge (a negative depth) can be inside a free sheet's gap. The screened hybrid's depths can be a few tenths of an eV too large, as its gap is mostly wider than G₀W₀'s and lacks spin–orbit coupling. A substrate or a dielectric would narrow the gap, and make donors and acceptors shallower. A carrier spreads over the cell if its mean weight on the outer half of the atoms is over 60% of that on all. A charge that is only such a carrier isn't counted, and a method that doesn't hold a charge has no value for its levels. A defect that is positive at mid-gap acts as a donor, and one that is negative as an acceptor, while a neutral one may still be a deep trap. There two charges are given where a level lies within 0.1 eV, and a neutral defect's spread carrier counts as given up. The screening length is 2π times the in-plane polarisability. One-electron levels are Kohn–Sham eigenvalues above that method's valence band, aligned by the far atoms with no charge correction. They're among the ten bands on either side of the last filled one, less those that spread over the cell. Without spin or spin–orbit coupling each holds two electrons. HSE06's solid reservoirs have r²SCAN+rVV10's cells, which are scaled to its own minimum unless they hold layers, chains or molecules. In a limit that is rich in one of the host's elements, the monolayer sets the other's, and no further compound is considered. A method in which the monolayer is unstable against its elements has no such limits. Heights count from the bent sheet, and nearest atoms are in Å from the defect's middle, with z along the normal. Moments are Hirshfeld's. A small v is a vacancy.", "notes": ["Ca_Hf(+2) bends or strains the whole cell, so its energy depends on the cell's size.", "Ca_Hf(0) is counted, in r²SCAN+rVV10 and the runs that start from it, with a net spin of 2 μB (but nearer 0 with spin–orbit coupling, where it's free) and another shape. There: One Ca lies 0.07 Å along the normal from a site of Hf, with 6 S at 2.73 (×5) and 2.75 Å and 6 Hf at 3.61 Å."], "host_values": {"lattice_constants_Å": {"HSE06": [3.649], "r²SCAN+rVV10": [3.633], "rev-vdW-DF2": [3.629]}, "bonds_in_HSE06_Å": {"Hf–S": [2.55]}, "band_gap_eV": {"HSE06": 2.18, "screened hybrid": 3.05, "r²SCAN+rVV10": 1.63, "rev-vdW-DF2": 1.22, "r²SCAN+rVV10 with spin–orbit coupling": 1.56, "G₀W₀ from r²SCAN, on HSE06's structure": 3.04}, "valence_band_from_the_vacuum_eV": {"HSE06": -7.06, "screened hybrid": -7.5, "r²SCAN+rVV10": -6.71, "rev-vdW-DF2": -6.52, "r²SCAN+rVV10 with spin–orbit coupling": -6.64}, "static_screening_length_in_r²SCAN+rVV10_Å": 101.8, "carriers_trapped_by_the_perfect_sheet": {"about": "In the same cells and methods, the sheet with no defect was searched for a pair of holes or of electrons that traps itself, from joined atoms and broken bonds, and in HSE06 for a single carrier, from a few distortions. A positive depth means that they are lower trapped than in the band, and a negative one that the state is metastable. No barrier to trapping was calculated, and none of this was checked against a measurement.", "states": [{"carriers": "two holes", "structure_in_HSE06": "Of the host's atoms, these have drawn together: S–S from 3.65 to 2.09 Å. Of the host's atoms, these have drawn apart: Hf–S from 2.55 to 3.66 Å (×2). The sheet bends by 0.2 Å across the cell.", "transition": "(+2/0)", "above_the_valence_band_eV": {"HSE06": -0.27, "screened hybrid": 0.06, "r²SCAN+rVV10": -0.7}}]}, "formation_energy_eV_per_formula_unit": {"HSE06": -5.32, "r²SCAN+rVV10": -5.21, "rev-vdW-DF2": -4.72}}, "formation_energy_when_neutral_eV": {"caution": "Some of these results are doubtful; see the notes after them.", "from fcc Ca and hcp Hf": {"HSE06": 3.1, "r²SCAN+rVV10": 2.96, "rev-vdW-DF2": 2.31}, "on the two limits": "They are lower bounds, since a guest's own compounds with the host's elements may form first, which can raise them by several eV.", "Hf-rich, with Ca from fcc Ca": {"HSE06": 3.1, "r²SCAN+rVV10": 2.96, "rev-vdW-DF2": 2.31}, "S-rich, with Ca from fcc Ca": {"HSE06": -2.22, "r²SCAN+rVV10": -2.24, "rev-vdW-DF2": -2.41}, "notes_on_the_results": {"caution": ["The defect overlaps its images, so this value depends on the cell's size. In r²SCAN+rVV10 it moves by +0.37 eV from Γ to the zone's boundary. In r²SCAN+rVV10 and rev-vdW-DF2 a carrier spreads over the cell, unlike in HSE06. At the charge 0, r²SCAN+rVV10 has another shape or spin than HSE06, and rev-vdW-DF2 starts from that."]}}, "charge_with_the_Fermi_level_at_mid_gap": {"HSE06": "-2", "screened hybrid": "-2", "r²SCAN+rVV10": "-2", "rev-vdW-DF2": "-1 or -2"}, "charges_stable_within_the_gap": {"HSE06": [2, 0, -2], "screened hybrid": [2, 0, -2]}, "charge_transition_levels": [{"transition": "(+2/+1)", "caution": "Some of these results are doubtful; see the notes after them.", "from_the_vacuum_eV": {"HSE06": -6.21, "screened hybrid": -6.35, "r²SCAN+rVV10": -6.36, "r²SCAN+rVV10 with spin–orbit coupling": -6.36}, "above_the_valence_band_eV": {"HSE06": 0.85, "screened hybrid": 1.15, "r²SCAN+rVV10": 0.35, "r²SCAN+rVV10 with spin–orbit coupling": 0.29}, "below_the_conduction_band_eV": {"HSE06": 1.34, "screened hybrid": 1.91, "r²SCAN+rVV10": 1.27, "r²SCAN+rVV10 with spin–orbit coupling": 1.28}, "notes_on_the_results": {"caution": ["At the charge +1 the carrier is lower when spread over the cell in HSE06 and r²SCAN+rVV10, where a higher state that holds it is counted. At the charge +2 the same atoms were 0.9 eV lower as another defect, in r²SCAN+rVV10's rough search, though against the neutral state the counted one then gained most of that in the main cell. In HSE06 the charge +1 is never the lowest (negative U)."]}}, {"transition": "(+1/0)", "caution": "Some of these results are doubtful; see the notes after them.", "from_the_vacuum_eV": {"HSE06": -7.24, "screened hybrid": -7.31, "r²SCAN+rVV10": -7.26, "r²SCAN+rVV10 with spin–orbit coupling": -7.36}, "above_the_valence_band_eV": {"HSE06": -0.18, "screened hybrid": 0.19, "r²SCAN+rVV10": -0.55, "r²SCAN+rVV10 with spin–orbit coupling": -0.72}, "below_the_conduction_band_eV": {"HSE06": 2.36, "screened hybrid": 2.87, "r²SCAN+rVV10": 2.18, "r²SCAN+rVV10 with spin–orbit coupling": 2.28}, "notes_on_the_results": {"caution": ["The defect overlaps its images, so this value depends on the cell's size. In r²SCAN+rVV10 it moves by +0.26 eV from Γ to the zone's boundary. In HSE06 and the screened hybrid the perfect sheet's own level for trapped holes is deeper than this one or within 0.2 eV of it, so in this step the defect holds them little better, if at all. In r²SCAN+rVV10 and r²SCAN+rVV10 with spin–orbit coupling a carrier spreads over the cell, unlike in HSE06. At the charge 0, r²SCAN+rVV10 has another shape or spin than HSE06, and rev-vdW-DF2 starts from that. At the charge +1 the carrier is lower when spread over the cell in HSE06 and r²SCAN+rVV10, where a higher state that holds it is counted. In HSE06 the charge +1 is never the lowest (negative U)."]}}, {"transition": "(0/-1)", "caution": "Some of these results are doubtful; see the notes after them.", "from_the_vacuum_eV": {"HSE06": -6.01, "screened hybrid": -6.19, "r²SCAN+rVV10": -6.44, "rev-vdW-DF2": -6.27, "r²SCAN+rVV10 with spin–orbit coupling": -6.4}, "above_the_valence_band_eV": {"HSE06": 1.05, "screened hybrid": 1.3, "r²SCAN+rVV10": 0.27, "rev-vdW-DF2": 0.25, "r²SCAN+rVV10 with spin–orbit coupling": 0.24}, "below_the_conduction_band_eV": {"HSE06": 1.13, "screened hybrid": 1.75, "r²SCAN+rVV10": 1.36, "rev-vdW-DF2": 0.97, "r²SCAN+rVV10 with spin–orbit coupling": 1.32}, "notes_on_the_results": {"caution": ["A carrier spreads over the cell at one of the two charges, so this value depends on the cell's size. In r²SCAN+rVV10 it moves by -0.17 eV from Γ to the zone's boundary. At the charge 0, r²SCAN+rVV10 has another shape or spin than HSE06, and rev-vdW-DF2 starts from that. In HSE06 the charge -1 is never the lowest (negative U)."]}}, {"transition": "(-1/-2)", "caution": "Some of these results are doubtful; see the notes after them.", "from_the_vacuum_eV": {"HSE06": -6.42, "screened hybrid": -6.44, "r²SCAN+rVV10": -6.1, "rev-vdW-DF2": -5.91, "r²SCAN+rVV10 with spin–orbit coupling": -6.04}, "above_the_valence_band_eV": {"HSE06": 0.64, "screened hybrid": 1.05, "r²SCAN+rVV10": 0.61, "rev-vdW-DF2": 0.61, "r²SCAN+rVV10 with spin–orbit coupling": 0.6}, "below_the_conduction_band_eV": {"HSE06": 1.54, "screened hybrid": 2.0, "r²SCAN+rVV10": 1.02, "rev-vdW-DF2": 0.61, "r²SCAN+rVV10 with spin–orbit coupling": 0.96}, "notes_on_the_results": {"caution": ["A carrier spreads over the cell, so this is a shallow, band-like level whose depth is mostly set by the cell's size, above all in the screened hybrid. In r²SCAN+rVV10 it moves by -0.16 eV from Γ to the zone's boundary. In HSE06 the charge -1 is never the lowest (negative U)."]}}, {"transition": "(+2/0)", "caution": "Some of these results are doubtful; see the notes after them.", "from_the_vacuum_eV": {"HSE06": -6.72, "screened hybrid": -6.83, "r²SCAN+rVV10": -6.81, "rev-vdW-DF2": -6.91, "r²SCAN+rVV10 with spin–orbit coupling": -6.86}, "above_the_valence_band_eV": {"HSE06": 0.33, "screened hybrid": 0.67, "r²SCAN+rVV10": -0.1, "rev-vdW-DF2": -0.39, "r²SCAN+rVV10 with spin–orbit coupling": -0.22}, "below_the_conduction_band_eV": {"HSE06": 1.85, "screened hybrid": 2.39, "r²SCAN+rVV10": 1.72, "rev-vdW-DF2": 1.61, "r²SCAN+rVV10 with spin–orbit coupling": 1.78}, "notes_on_the_results": {"caution": ["The defect overlaps its images, so this value depends on the cell's size. In r²SCAN+rVV10 it moves by +0.13 eV from Γ to the zone's boundary. In r²SCAN+rVV10, rev-vdW-DF2 and r²SCAN+rVV10 with spin–orbit coupling a carrier spreads over the cell, unlike in HSE06. At the charge 0, r²SCAN+rVV10 has another shape or spin than HSE06, and rev-vdW-DF2 starts from that. At the charge +2 the same atoms were 0.9 eV lower as another defect, in r²SCAN+rVV10's rough search, though against the neutral state the counted one then gained most of that in the main cell."]}}, {"transition": "(0/-2)", "caution": "Some of these results are doubtful; see the notes after them.", "from_the_vacuum_eV": {"HSE06": -6.21, "screened hybrid": -6.32, "r²SCAN+rVV10": -6.27, "rev-vdW-DF2": -6.09, "r²SCAN+rVV10 with spin–orbit coupling": -6.22}, "above_the_valence_band_eV": {"HSE06": 0.84, "screened hybrid": 1.18, "r²SCAN+rVV10": 0.44, "rev-vdW-DF2": 0.43, "r²SCAN+rVV10 with spin–orbit coupling": 0.42}, "below_the_conduction_band_eV": {"HSE06": 1.34, "screened hybrid": 1.88, "r²SCAN+rVV10": 1.19, "rev-vdW-DF2": 0.79, "r²SCAN+rVV10 with spin–orbit coupling": 1.14}, "notes_on_the_results": {"caution": ["The defect overlaps its images, so this value depends on the cell's size. In r²SCAN+rVV10 it moves by -0.17 eV from Γ to the zone's boundary. In r²SCAN+rVV10, rev-vdW-DF2 and r²SCAN+rVV10 with spin–orbit coupling a carrier spreads over the cell, unlike in HSE06. At the charge 0, r²SCAN+rVV10 has another shape or spin than HSE06, and rev-vdW-DF2 starts from that."]}}], "agreement_of_the_methods": "HSE06, r²SCAN+rVV10 and rev-vdW-DF2 agree on the sign of the formation energy from the elements, and span 0.79 eV, or 25% of the largest. HSE06, screened hybrid, r²SCAN+rVV10 and rev-vdW-DF2 agree on its charge at mid-gap, though a level lies close to there. From the vacuum, the 3 functionals' (+2/+1) levels span 0.15 eV, or 7% of HSE06's gap. From the vacuum, the 3 functionals' (+1/0) levels span 0.07 eV, or 3% of HSE06's gap. From the vacuum, the 4 functionals' (0/-1) levels span 0.43 eV, or 20% of HSE06's gap. From the vacuum, the 4 functionals' (-1/-2) levels span 0.53 eV, or 24% of HSE06's gap. From the vacuum, the 4 functionals' (+2/0) levels span 0.19 eV, or 9% of HSE06's gap. From the vacuum, the 4 functionals' (0/-2) levels span 0.23 eV, or 11% of HSE06's gap.", "states": [{"charge": 2, "method": "HSE06", "net_spin_μB": 0, "structure": "One S lies 1.73 Å along the normal and 0.11 Å sideways from a site of Hf, with 2 S at 2.09 Å and 1 Ca at 2.83 Å. From it, that site's other neighbours are 3 S at 4.19 (×2) and 4.45 Å. One Ca lies 1.09 Å along the normal and 0.14 Å sideways from a site of Hf, with 6 S at 2.64, 2.67 (×2), 2.83 and 3.03 (×2) Å and 6 Hf at 3.81 (×2), 3.88 (×2) and 4.15 (×2) Å. A site of S is empty, and around it Hf–Hf is 4.27 Å, against 3.65 Å in the perfect sheet. Those two sites are 2.55 Å apart. The sheet bends by 0.6 Å across the cell.", "Bader_charges_e": ["S -0.06", "Ca +1.52"], "one_electron_levels_in_the_gap_eV": {"HSE06": [], "r²SCAN+rVV10 with spin–orbit coupling": []}, "charge_correction_eV": 1.97, "nearest_atoms": ["S 0.50 0.29 1.21", "Ca 0.72 0.42 -1.60", "S 0.65 2.32 0.76", "S 2.33 -0.60 0.76", "S 2.95 1.70 -2.23", "S 0.57 -2.19 -2.16", "S -1.61 1.59 -2.16", "Hf -3.34 0.54 -0.76", "Hf -1.21 -3.16 -0.76", "S -2.89 -3.76 1.05", "S -4.70 -0.62 1.05", "S 0.52 -3.73 0.95", "S -2.97 2.31 0.96", "Hf -1.38 3.52 -0.60", "Hf 2.36 -2.95 -0.60", "Hf 4.40 0.50 -0.61", "Hf 2.63 3.56 -0.61", "S -3.02 -1.74 -1.78"], "next_states_found": [{"higher_by_eV": {"HSE06": 0.78}, "net_spin_μB": 0, "structure": "One S lies 0.28 Å outwards and 1.04 Å sideways from a site of S, with 1 S at 2.08 Å, 2 Hf at 2.57 and 2.72 Å and 1 Ca at 3.09 Å. One Ca lies 0.89 Å along the normal and 0.09 Å sideways from a site of Hf, with 6 S at 2.66, 2.69, 2.78, 2.83, 2.87 and 3.09 Å and 6 Hf at 3.73, 3.75, 3.89, 3.93 (×2) and 4.07 Å. Those two sites are 2.54 Å apart. Of the host's atoms, these have drawn together: S–S from 3.65 to 2.09 Å. Of the host's atoms, these have drawn apart: Hf–S from 2.55 to 3.43 Å, Hf–S from 2.55 to 3.59 Å and Hf–S from 2.55 to 3.65 Å. The sheet bends by 0.5 Å across the cell."}]}, {"charge": 1, "method": "HSE06", "net_spin_μB": 1, "structure": "One S lies 0.46 Å beyond the sheet's outer plane of atoms, with 1 S at 2.04 Å and 1 Ca at 2.78 Å. One Ca lies 0.80 Å along the normal and 0.07 Å sideways from a site of Hf, with 6 S at 2.65, 2.69 (×2), 2.78, 2.90 and 3.00 Å and 6 Hf at 3.70, 3.75 (×2), 3.84 and 4.00 (×2) Å. A site of S is empty, and around it Hf–Hf is 4.28 Å, against 3.65 Å in the perfect sheet. Those two sites are 2.55 Å apart. The sheet bends by 0.5 Å across the cell.", "largest_moments_μB": ["S 0.50", "S 0.21", "S 0.07"], "Bader_charges_e": ["S -0.20", "Ca +1.50"], "one_electron_levels_in_the_gap_eV": {"HSE06": ["0.07: up, filled, 90% on S, 9% on Hf", "1.56: down, empty, 83% on S, 16% on Hf"], "r²SCAN+rVV10 with spin–orbit coupling": ["0.76: empty"]}, "charge_correction_eV": 0.49, "nearest_atoms": ["S 0.47 -0.08 1.46", "Ca 0.71 0.58 -1.22", "S 2.38 -0.60 0.97", "S 0.63 2.60 0.86", "S 2.89 1.86 -2.03", "S -1.53 1.81 -2.05", "S 0.65 -1.97 -2.06", "Hf -1.11 -2.93 -0.62", "Hf -3.26 0.77 -0.66", "S -4.66 -0.40 1.13", "S -2.83 -3.58 1.14", "S -2.95 2.55 1.05", "S 0.63 -3.61 1.03", "Hf -1.20 3.71 -0.45", "Hf 2.50 3.72 -0.39", "S -2.93 -1.52 -1.66", "Hf 4.38 0.69 -0.46", "Hf 2.45 -2.77 -0.55"], "next_states_found": [{"higher_by_eV": {"HSE06": 0.01}, "net_spin_μB": 1, "structure": "One Ca lies 0.78 Å along the normal from a site of Hf, with 6 S at 2.66 (×2), 2.69, 2.82 and 3.00 (×2) Å and 6 Hf at 3.70 (×2), 3.91 (×2) and 3.94 (×2) Å. Of the host's atoms, these have drawn together: S–S from 3.65 to 1.99 Å. Of the host's atoms, these have drawn apart: Hf–S from 2.55 to 3.82 Å and Hf–S from 2.55 to 3.83 Å. The sheet bends by 0.4 Å across the cell."}, {"higher_by_eV": {"HSE06": 0.28}, "net_spin_μB": 1, "structure": "One Ca lies 0.82 Å along the normal and 0.07 Å sideways from a site of Hf, with 6 S at 2.69 (×2), 2.80, 2.82, 2.84 and 2.88 Å and 6 Hf at 3.73, 3.75, 3.88 (×2), 3.90 and 3.92 Å. Of the host's atoms, these have drawn together: S–S from 3.65 to 2.09 Å. Of the host's atoms, these have drawn apart: Hf–S from 2.55 to 3.51 Å and Hf–S from 2.55 to 3.63 Å. The sheet bends by 0.4 Å across the cell."}]}, {"charge": 0, "method": "HSE06", "net_spin_μB": 0, "structure": "One Ca lies 0.27 Å along the normal and 0.05 Å sideways from a site of Hf, with 6 S at 2.69, 2.72, 2.75 (×2), 2.77 and 3.09 Å and 6 Hf at 3.64 (×3), 3.67 (×2) and 3.80 Å. Of the host's atoms, these have drawn together: S–S from 3.65 to 2.09 Å. Of the host's atoms, these have drawn apart: Hf–S from 2.55 to 3.68 Å. The sheet bends by 0.2 Å across the cell.", "Bader_charges_e": ["Ca +1.49"], "one_electron_levels_in_the_gap_eV": {"HSE06": [], "r²SCAN+rVV10 with spin–orbit coupling": []}, "nearest_atoms": ["Ca 0.00 0.00 0.27", "S -1.98 1.09 -1.30", "S -0.05 -2.19 -1.37", "S 1.74 1.13 -1.57", "S 0.04 2.37 1.54", "S -2.02 -1.21 1.63", "S 2.53 -1.29 1.47", "Hf -3.64 -0.01 0.16", "Hf -1.85 3.12 0.10", "Hf -1.86 -3.15 0.10", "Hf 1.74 3.17 -0.06", "Hf 3.59 0.09 -0.48", "Hf 1.77 -3.33 -0.22"], "next_states_found": [{"higher_by_eV": {"HSE06": 0.19}, "net_spin_μB": 0, "structure": "One Ca lies 0.73 Å along the normal from a site of Hf, with 6 S at 2.69 (×2), 2.73, 2.80 (×2) and 2.88 Å and 6 Hf at 3.72 (×2), 3.77 (×2) and 3.87 (×2) Å. Of the host's atoms, these have drawn together: S–S from 3.65 to 2.09 Å. Of the host's atoms, these have drawn apart: Hf–S from 2.55 to 3.58 Å (×2). The sheet bends by 0.4 Å across the cell."}, {"higher_by_eV": {"HSE06": 0.75}, "net_spin_μB": 2, "structure": "One Ca lies on a site of Hf, with 6 S at 2.75 Å and 6 Hf at 3.62 Å."}]}, {"charge": -1, "method": "HSE06", "net_spin_μB": 1, "structure": "One Ca lies on a site of Hf, with 6 S at 2.75 Å and 6 Hf at 3.62 Å.", "Bader_charges_e": ["Ca +1.48"], "holes_spread_over_the_cell": 1, "one_electron_levels_in_the_gap_eV": {"HSE06": [], "r²SCAN+rVV10 with spin–orbit coupling": []}, "charge_correction_eV": 0.53, "nearest_atoms": ["Ca 0.00 0.00 -0.01", "S -2.00 -1.16 1.47", "S 2.00 1.16 -1.48", "S 2.01 -1.16 1.47", "S 0.00 2.32 1.47", "S 0.00 -2.32 -1.48", "S -2.01 1.16 -1.48", "Hf 3.62 0.00 -0.01", "Hf -3.62 0.00 0.00", "Hf 1.81 3.13 -0.01", "Hf -1.81 -3.13 0.00", "Hf -1.81 3.14 0.00", "Hf 1.81 -3.14 0.00"]}, {"charge": -2, "method": "HSE06", "net_spin_μB": 0, "structure": "One Ca lies on a site of Hf, with 6 S at 2.75 Å and 6 Hf at 3.62 Å.", "Bader_charges_e": ["Ca +1.48"], "one_electron_levels_in_the_gap_eV": {"HSE06": [], "r²SCAN+rVV10 with spin–orbit coupling": []}, "charge_correction_eV": 1.91, "nearest_atoms": ["Ca 0.00 0.00 0.00", "S -2.01 1.16 -1.47", "S 2.01 -1.16 1.48", "S 0.00 -2.31 -1.48", "S 2.00 1.16 -1.48", "S 0.00 2.32 1.48", "S -2.01 -1.16 1.48", "Hf -1.81 3.13 0.01", "Hf 1.81 -3.13 0.00", "Hf 1.81 3.13 0.00", "Hf -1.81 -3.13 0.00", "Hf 3.62 0.00 0.00", "Hf -3.62 0.00 0.01"]}], "lowest_neutral_shapes_of_the_search": [{"method": "r²SCAN+rVV10, roughly, in the small cell", "above_the_lowest_eV": 0.0, "net_spin_μB": 0, "structure": "One Ca lies 0.35 Å along the normal and 0.10 Å sideways from a site of Hf, with 6 S at 2.66, 2.71, 2.74, 2.76, 2.79 and 3.04 Å and 6 Hf at 3.58 (×2), 3.65 (×2), 3.66 and 3.79 Å. Of the host's atoms, these have drawn together: S–S from 3.63 to 2.10 Å. Of the host's atoms, these have drawn apart: Hf–S from 2.54 to 3.65 Å. The sheet bends by 0.1 Å across the cell."}, {"method": "r²SCAN+rVV10, roughly, in the small cell", "above_the_lowest_eV": 0.31, "net_spin_μB": 0, "structure": "One Ca lies 0.60 Å along the normal from a site of Hf, with 6 S at 2.67 (×2), 2.69, 2.79 (×2) and 2.82 Å and 6 Hf at 3.66 (×2), 3.73 (×2) and 3.86 (×2) Å. Of the host's atoms, these have drawn together: S–S from 3.63 to 2.10 Å. Of the host's atoms, these have drawn apart: Hf–S from 2.54 to 3.64 Å and Hf–S from 2.54 to 3.65 Å."}, {"method": "r²SCAN+rVV10, roughly, in the small cell", "above_the_lowest_eV": 0.33, "net_spin_μB": 0, "structure": "One S lies 0.53 Å outwards and 1.31 Å sideways from a site of S, with 1 S at 2.10 Å, 1 Hf at 2.53 Å and 1 Ca at 2.90 Å. From it, that site's other neighbours are 1 Hf at 4.22 Å. One Ca lies 0.28 Å along the normal and 0.09 Å sideways from a site of Hf, with 6 S at 2.70, 2.72, 2.75, 2.77, 2.79 and 2.90 Å and 6 Hf at 3.54, 3.64, 3.66 (×3) and 3.92 Å. Those two sites are 2.54 Å apart. Of the host's atoms, these have drawn apart: Hf–S from 2.54 to 3.05 Å."}, {"method": "r²SCAN+rVV10, roughly, in the small cell", "above_the_lowest_eV": 0.47, "net_spin_μB": 0, "structure": "One Ca lies on a site of Hf, with 6 S at 2.74 (×2) and 2.77 (×4) Å and 6 Hf at 3.60 (×2) and 3.62 (×4) Å."}], "run_times": ["r²SCAN+rVV10 single point in our DFT code (36 atoms): 14 s on 4 vCPUs (AMD EPYC).", "r²SCAN+rVV10 rough relaxations of the search, up to eight in turn, in our DFT code, 16 runs (36 atoms): 37 to 905 s each on 4 vCPUs (AMD EPYC 9755).", "relaxations with a learned potential, and not DFT (36 atoms): 5 s on one shared H100.", "r²SCAN+rVV10 single point in our DFT code, 7 runs (108 atoms): 43 to 205 s each on 16 vCPUs (AMD EPYC, AMD EPYC 9755).", "r²SCAN+rVV10 relaxation in our DFT code, 14 runs (108 atoms): 141 to 729 s each on 16 vCPUs (AMD EPYC 9755, Intel Xeon Platinum 8488C).", "HSE06 single point in our DFT code (108 atoms): 17 s on one H200.", "HSE06 relaxation in our DFT code, 16 runs (108 atoms): 13 to 37 s each on one H100.", "HSE06 search for a lower electronic state in our DFT code, 6 runs (108 atoms): 32 to 63 s each on one H100.", "r²SCAN+rVV10 search for a lower electronic state in our DFT code, 7 runs (108 atoms): 506 to 1,162 s each on 16 vCPUs (AMD EPYC 9755).", "screened hybrid single point in our DFT code (108 atoms): 38 s on one H200.", "screened hybrid single point with a search for a lower electronic state in our DFT code, 5 runs (108 atoms): 42 to 199 s each on one H100.", "rev-vdW-DF2 single point in our DFT code (108 atoms): 30 s on 16 vCPUs (AMD EPYC).", "rev-vdW-DF2 relaxation with a search for a lower electronic state in our DFT code, 5 runs (108 atoms): 88 to 951 s each on 16 vCPUs (AMD EPYC 9755).", "r²SCAN+rVV10 spin–orbit single point in our DFT code (108 atoms): 22 s on one H100.", "r²SCAN+rVV10 spin–orbit single point with a search for a lower electronic state in our DFT code, 5 runs (108 atoms): 20 to 55 s each on one H100."]}